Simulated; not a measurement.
{"formula": "Ba4SnTeI2", "space_group": "P2/m", "property": "electric field gradients and quadrupole couplings", "method": {"name": "r²SCAN+rVV10", "program": "dft", "known_error": "In our tests on 74 crystals, 83 quadrupole couplings of various elements lay typically 10% from the measured ones, and within 25% four times in five, though small ones can be far off."}, "notes": ["The gradients are for atoms at rest. Vzz is the tensor's principal value of largest size. A coupling is the size of eQVzz/h, for the isotope's tabulated quadrupole moment Q (Stone, IAEA, INDC(NDS)-0833, 2021). A site's number counts its element's sites in the structure's order.", "Spin–orbit coupling is left out, which can move the gradients at and beside Sn, Te and I. In our tests it moved some heavy elements' by next to nothing, and Bi's in Bi₂Se₃ by over half."], "caution": "Some of these results are doubtful; see the notes after them.", "values": {"sites": {"Ba1": {"Vzz_1e21_V_per_m2": -4.99, "asymmetry": 0.42, "isotope": "137Ba", "quadrupole_coupling_size_MHz": 28.5, "highest_NQR_line_MHz": 14.6}, "Ba2": {"Vzz_1e21_V_per_m2": -4.89, "asymmetry": 0.98, "isotope": "137Ba", "quadrupole_coupling_size_MHz": 27.9, "highest_NQR_line_MHz": 16.0}, "Sn": {"Vzz_1e21_V_per_m2": 3.8, "asymmetry": 0.17}, "Te": {"Vzz_1e21_V_per_m2": -4.68, "asymmetry": 0.86}, "I1": {"Vzz_1e21_V_per_m2": -5.75, "asymmetry": 0.17, "Vzz_axis": "at 26° to its shortest bond (to Ba)", "isotope": "127I", "quadrupole_coupling_size_MHz": 95.6, "highest_NQR_line_MHz": 28.5}, "I2": {"Vzz_1e21_V_per_m2": -6.14, "asymmetry": 0.16, "Vzz_axis": "at 44° to its shortest bond (to Ba)", "isotope": "127I", "quadrupole_coupling_size_MHz": 102, "highest_NQR_line_MHz": 30.5}}}, "structure": {"cell": {"a": 8.742, "b": 5.059, "c": 8.684, "beta": 109.69}, "sites": [["Ba", "2m", 0.2485, 0, 0.7779], ["Ba", "2n", 0.2333, 0.5, 0.2234], ["Sn", "1a", 0, 0, 0], ["Te", "1e", 0.5, 0.5, 0], ["I", "1f", 0, 0.5, 0.5], ["I", "1g", 0.5, 0, 0.5]], "relaxed_in": "r²SCAN+rVV10", "starting_structure": "a calculated one from the Alexandria database"}, "ground_state": {"method": "r²SCAN+rVV10", "program": "dft", "energy_above_hull_meV_per_atom": 13, "magnetic_order": "none"}, "notes_on_the_results": {"notes": ["By Löwdin's projections, I1's p orbital along the axis of Vzz holds 1.77 electrons, and the two across it 1.77 each on average; I2's p orbital along the axis of Vzz holds 1.79 electrons, and the two across it 1.78 each on average. These counts move charge from anions to cations, so they compare only between sites with like neighbours, and to about 0.03 electron. In our tests an imbalance of under 0.2 electron followed the gradient poorly.", "At Ba1, Ba2, Sn and Te, a coarser mesh of k-points may change the gradient by up to a quarter, or by 0.04 × 10²¹ V/m² where it is small.", "Where the asymmetry is near 1, Vzz's sign and axis say little.", "The remaining notes are on the crystal's structure and ground state.", "The ground state's bands, in r²SCAN+rVV10, touch or overlap only slightly, and that functional can close a real gap."]}, "run_times": {"this_property": ["r²SCAN+rVV10 single point with electric field gradients, 2 runs (8 atoms): 28 s (540 k-points) and 58 s (1,024 k-points) on 16 vCPUs (Intel Xeon).", "r²SCAN+rVV10 single point (8 atoms, 250 k-points): 27 s on 16 vCPUs (Intel Xeon).", "Together these used 30 vCPU-minutes."]}}